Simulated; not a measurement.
{"series": "Ions by the loss of H from SiH2X2, in the gas", "what_changes": "the ligand X", "about": "These values are gathered from the members' own records, and the series may have further members that aren't given here. A pair of members is compared in the methods that have both. The methods disagree on it if two put it in opposite orders, each by more than any stated margin, and it's otherwise too close to tell if one is within that margin. Signs are counted likewise. A percentage is null where the mean size is within the margin. Agreement between methods doesn't show that they're right.", "quantities": [{"quantity": "the threshold at 0 K of dissociative attachment, with the electron on what is lost, in eV", "methods_and_checks": ["A threshold is the least energy that an electron has to bring for the parts at rest, with no barrier or resonance calculated, and a negative one means that the step gives out energy. Single points in PySCF, in a triple-zeta basis with diffuse functions (quadruple zeta for CCSD(T)), on ωB97X-D3(BJ) structures, with a shared spin–orbit shift and, unless the value is vertical, zero-point energy. A member may never have been made. Each ion has the lowest form that any start reached. Other isomers weren't searched for, and may lie lower. Thresholds of attachment aren't checked against measurements."], "members": [{"member": "e⁻ + SiH2Me2 → SiHMe2 + H⁻ (X = Me)", "ωB97M-V": 3.25, "PBE0-D3(BJ)": 3.18, "r²SCAN-D4": 3.1, "B2GP-PLYP-D3(BJ)": 3.38, "CCSD(T)": 3.26}, {"member": "e⁻ + SiH2Et2 → SiHEt2 + H⁻ (X = Et)", "ωB97M-V": 3.24, "PBE0-D3(BJ)": 3.17, "r²SCAN-D4": 3.09, "B2GP-PLYP-D3(BJ)": 3.37, "CCSD(T)": 3.25}, {"member": "e⁻ + Si3H8 → SiH(SiH3)2 + H⁻ (X = SiH3, silyl)", "ωB97M-V": 2.92, "PBE0-D3(BJ)": 2.9, "r²SCAN-D4": 2.8, "B2GP-PLYP-D3(BJ)": 3.07, "CCSD(T)": 2.95}, {"member": "e⁻ + SiH2F2 → SiHF2 + H⁻ (X = F)", "ωB97M-V": 3.33, "PBE0-D3(BJ)": 3.28, "r²SCAN-D4": 3.19, "B2GP-PLYP-D3(BJ)": 3.49, "CCSD(T)": 3.39}, {"member": "e⁻ + SiH2Cl2 → SiHCl2 + H⁻ (X = Cl)", "ωB97M-V": 3.14, "PBE0-D3(BJ)": 3.09, "r²SCAN-D4": 2.99, "B2GP-PLYP-D3(BJ)": 3.29, "CCSD(T)": 3.19}, {"member": "e⁻ + SiH2Br2 → SiHBr2 + H⁻ (X = Br)", "ωB97M-V": 3.05, "PBE0-D3(BJ)": 3.0, "r²SCAN-D4": 2.9, "B2GP-PLYP-D3(BJ)": 3.19, "CCSD(T)": 3.1}, {"member": "e⁻ + SiH2I2 → SiHI2 + H⁻ (X = I)", "ωB97M-V": 2.94, "PBE0-D3(BJ)": 2.89, "r²SCAN-D4": 2.79, "B2GP-PLYP-D3(BJ)": 3.06, "CCSD(T)": 2.97}, {"member": "e⁻ + SiH2(NH2)2 → SiH(NH2)2 + H⁻ (X = NH2, amido)", "ωB97M-V": 3.23, "PBE0-D3(BJ)": 3.16, "r²SCAN-D4": 3.07, "B2GP-PLYP-D3(BJ)": 3.37, "CCSD(T)": 3.26}, {"member": "e⁻ + SiH2(NHtBu)2 → SiH(NHtBu)2 + H⁻ (X = NHtBu, tert-butylamido)", "ωB97M-V": 3.26, "PBE0-D3(BJ)": 3.17, "r²SCAN-D4": 3.08, "B2GP-PLYP-D3(BJ)": 3.38}, {"member": "e⁻ + SiH2(NMe2)2 → SiH(NMe2)2 + H⁻ (X = NMe2, dimethylamido)", "ωB97M-V": 3.19, "PBE0-D3(BJ)": 3.12, "r²SCAN-D4": 3.01, "B2GP-PLYP-D3(BJ)": 3.33, "CCSD(T)": 3.2}, {"member": "e⁻ + SiH2(NEt2)2 → SiH(NEt2)2 + H⁻ (X = NEt2, diethylamido)", "ωB97M-V": 3.22, "PBE0-D3(BJ)": 3.14, "r²SCAN-D4": 3.03, "B2GP-PLYP-D3(BJ)": 3.35}, {"member": "e⁻ + SiH2(OH)2 → SiH(OH)2 + H⁻ (X = OH, hydroxo)", "ωB97M-V": 3.28, "PBE0-D3(BJ)": 3.22, "r²SCAN-D4": 3.12, "B2GP-PLYP-D3(BJ)": 3.44, "CCSD(T)": 3.33}, {"member": "e⁻ + SiH2(OMe)2 → SiH(OMe)2 + H⁻ (X = OMe, methoxo)", "ωB97M-V": 3.29, "PBE0-D3(BJ)": 3.23, "r²SCAN-D4": 3.13, "B2GP-PLYP-D3(BJ)": 3.43, "CCSD(T)": 3.34}, {"member": "e⁻ + SiH2(OEt)2 → SiH(OEt)2 + H⁻ (X = OEt, ethoxo)", "ωB97M-V": 3.31, "PBE0-D3(BJ)": 3.24, "r²SCAN-D4": 3.14, "B2GP-PLYP-D3(BJ)": 3.44, "CCSD(T)": 3.35}], "agreement": {"margin": 0.05, "all methods": {"on_each_member's_sign": {"agree": 14, "disagree": 0}, "on_each_pair's_order": {"agree": 57, "disagree": 0, "too_close_to_tell": 34}}, "PBE0-D3(BJ) against ωB97M-V": {"on_each_member's_sign": {"agree": 14, "disagree": 0}, "on_each_pair's_order": {"agree": 60, "disagree": 0, "too_close_to_tell": 31}, "mean_difference": -0.0614, "mean_absolute_difference_as_percent_of_the_mean_size": 1.9, "mean_absolute_difference_in_changes_between_members_as_percent_of_their_mean_size": 13.1}, "r²SCAN-D4 against ωB97M-V": {"on_each_member's_sign": {"agree": 14, "disagree": 0}, "on_each_pair's_order": {"agree": 59, "disagree": 0, "too_close_to_tell": 32}, "mean_difference": -0.158, "mean_absolute_difference_as_percent_of_the_mean_size": 4.9, "mean_absolute_difference_in_changes_between_members_as_percent_of_their_mean_size": 14.2}, "B2GP-PLYP-D3(BJ) against ωB97M-V": {"on_each_member's_sign": {"agree": 14, "disagree": 0}, "on_each_pair's_order": {"agree": 60, "disagree": 0, "too_close_to_tell": 31}, "mean_difference": 0.139, "mean_absolute_difference_as_percent_of_the_mean_size": 4.3, "mean_absolute_difference_in_changes_between_members_as_percent_of_their_mean_size": 10.5}, "CCSD(T) against ωB97M-V": {"on_each_member's_sign": {"agree": 12, "disagree": 0}, "on_each_pair's_order": {"agree": 48, "disagree": 0, "too_close_to_tell": 18}, "mean_difference": 0.035, "mean_absolute_difference_as_percent_of_the_mean_size": 1.1, "mean_absolute_difference_in_changes_between_members_as_percent_of_their_mean_size": 13.1}}}, {"quantity": "the threshold at 0 K of dissociative ionisation, in eV", "methods_and_checks": ["A threshold is the least energy that an electron has to bring for the parts at rest, with no barrier or resonance calculated, and a negative one means that the step gives out energy. Single points in PySCF, in a triple-zeta basis with diffuse functions (quadruple zeta for CCSD(T)), on ωB97X-D3(BJ) structures, with a shared spin–orbit shift and, unless the value is vertical, zero-point energy. A member may never have been made. Each ion has the lowest form that any start reached. Other isomers weren't searched for, and may lie lower. The check that follows covers only the members that are marked as within it. On 16 measured thresholds of dissociative ionisation (of halomethanes, three hydrides and three carbonyls), ωB97M-V is off by a mean of 0.25 eV (2.1%), which passes the limit of 3% that was set beforehand, as do its trends."], "members": [{"member": "e⁻ + SiH2Me2 → SiHMe2⁺ + H + 2 e⁻ (X = Me)", "ωB97M-V": 10.57, "PBE0-D3(BJ)": 10.53, "r²SCAN-D4": 10.61, "B2GP-PLYP-D3(BJ)": 10.55, "CCSD(T)": 10.73}, {"member": "e⁻ + SiH2Et2 → SiHEt2⁺ + H + 2 e⁻ (X = Et)", "ωB97M-V": 10.35, "PBE0-D3(BJ)": 10.28, "r²SCAN-D4": 10.35, "B2GP-PLYP-D3(BJ)": 10.38, "CCSD(T)": 10.51}, {"member": "e⁻ + Si3H8 → SiH(SiH3)2⁺ + H + 2 e⁻ (X = SiH3, silyl)", "ωB97M-V": 10.94, "PBE0-D3(BJ)": 10.94, "r²SCAN-D4": 11.05, "B2GP-PLYP-D3(BJ)": 10.88, "CCSD(T)": 11.05}, {"member": "e⁻ + SiH2F2 → SiHF2⁺ + H + 2 e⁻ (X = F)", "ωB97M-V": 12.36, "PBE0-D3(BJ)": 12.37, "r²SCAN-D4": 12.41, "B2GP-PLYP-D3(BJ)": 12.36, "CCSD(T)": 12.46}, {"member": "e⁻ + SiH2Cl2 → SiHCl2⁺ + H + 2 e⁻ (X = Cl)", "ωB97M-V": 11.59, "PBE0-D3(BJ)": 11.57, "r²SCAN-D4": 11.6, "B2GP-PLYP-D3(BJ)": 11.56, "CCSD(T)": 11.69}, {"member": "e⁻ + SiH2Br2 → SiHBr2⁺ + H + 2 e⁻ (X = Br)", "ωB97M-V": 11.37, "PBE0-D3(BJ)": 11.3, "r²SCAN-D4": 11.33, "B2GP-PLYP-D3(BJ)": 11.29, "CCSD(T)": 11.43}, {"member": "e⁻ + SiH2I2 → SiHI2⁺ + H + 2 e⁻ (X = I)", "ωB97M-V": 11.04, "PBE0-D3(BJ)": 10.92, "r²SCAN-D4": 10.94, "B2GP-PLYP-D3(BJ)": 10.89, "CCSD(T)": 11.03}, {"member": "e⁻ + SiH2(NH2)2 → SiH(NH2)2⁺ + H + 2 e⁻ (X = NH2, amido)", "ωB97M-V": 9.72, "PBE0-D3(BJ)": 9.68, "r²SCAN-D4": 9.72, "B2GP-PLYP-D3(BJ)": 9.68, "CCSD(T)": 9.82}, {"member": "e⁻ + SiH2(NHtBu)2 → SiH(NHtBu)2⁺ + H + 2 e⁻ (X = NHtBu, tert-butylamido)", "ωB97M-V": 9.12, "PBE0-D3(BJ)": 9.0, "r²SCAN-D4": 9.04, "B2GP-PLYP-D3(BJ)": 9.0}, {"member": "e⁻ + SiH2(NMe2)2 → SiH(NMe2)2⁺ + H + 2 e⁻ (X = NMe2, dimethylamido)", "ωB97M-V": 9.28, "PBE0-D3(BJ)": 9.22, "r²SCAN-D4": 9.23, "B2GP-PLYP-D3(BJ)": 9.17, "CCSD(T)": 9.3}, {"member": "e⁻ + SiH2(NEt2)2 → SiH(NEt2)2⁺ + H + 2 e⁻ (X = NEt2, diethylamido)", "ωB97M-V": 9.08, "PBE0-D3(BJ)": 8.99, "r²SCAN-D4": 9.0, "B2GP-PLYP-D3(BJ)": 8.95}, {"member": "e⁻ + SiH2(OH)2 → SiH(OH)2⁺ + H + 2 e⁻ (X = OH, hydroxo)", "ωB97M-V": 10.76, "PBE0-D3(BJ)": 10.75, "r²SCAN-D4": 10.79, "B2GP-PLYP-D3(BJ)": 10.73, "CCSD(T)": 10.87}, {"member": "e⁻ + SiH2(OMe)2 → SiH(OMe)2⁺ + H + 2 e⁻ (X = OMe, methoxo)", "ωB97M-V": 10.29, "PBE0-D3(BJ)": 10.26, "r²SCAN-D4": 10.31, "B2GP-PLYP-D3(BJ)": 10.2, "CCSD(T)": 10.37}, {"member": "e⁻ + SiH2(OEt)2 → SiH(OEt)2⁺ + H + 2 e⁻ (X = OEt, ethoxo)", "ωB97M-V": 10.11, "PBE0-D3(BJ)": 10.06, "r²SCAN-D4": 10.11, "B2GP-PLYP-D3(BJ)": 10.04, "CCSD(T)": 10.21}], "agreement": {"margin": 0.05, "all methods": {"on_each_member's_sign": {"agree": 14, "disagree": 0}, "on_each_pair's_order": {"agree": 88, "disagree": 1, "too_close_to_tell": 2}}, "PBE0-D3(BJ) against ωB97M-V": {"on_each_member's_sign": {"agree": 14, "disagree": 0}, "on_each_pair's_order": {"agree": 88, "disagree": 0, "too_close_to_tell": 3}, "mean_difference": -0.0507, "mean_absolute_difference_as_percent_of_the_mean_size": 0.5, "mean_absolute_difference_in_changes_between_members_as_percent_of_their_mean_size": 4.2}, "r²SCAN-D4 against ωB97M-V": {"on_each_member's_sign": {"agree": 14, "disagree": 0}, "on_each_pair's_order": {"agree": 88, "disagree": 1, "too_close_to_tell": 2}, "mean_difference": -0.00643, "mean_absolute_difference_as_percent_of_the_mean_size": 0.4, "mean_absolute_difference_in_changes_between_members_as_percent_of_their_mean_size": 5.9}, "B2GP-PLYP-D3(BJ) against ωB97M-V": {"on_each_member's_sign": {"agree": 14, "disagree": 0}, "on_each_pair's_order": {"agree": 89, "disagree": 0, "too_close_to_tell": 2}, "mean_difference": -0.0643, "mean_absolute_difference_as_percent_of_the_mean_size": 0.7, "mean_absolute_difference_in_changes_between_members_as_percent_of_their_mean_size": 5.5}, "CCSD(T) against ωB97M-V": {"on_each_member's_sign": {"agree": 12, "disagree": 0}, "on_each_pair's_order": {"agree": 65, "disagree": 0, "too_close_to_tell": 1}, "mean_difference": 0.0908, "mean_absolute_difference_as_percent_of_the_mean_size": 0.9, "mean_absolute_difference_in_changes_between_members_as_percent_of_their_mean_size": 5.6}}}, {"quantity": "the threshold at 0 K of dissociative attachment, with the electron on what remains, in eV", "methods_and_checks": ["A threshold is the least energy that an electron has to bring for the parts at rest, with no barrier or resonance calculated, and a negative one means that the step gives out energy. Single points in PySCF, in a triple-zeta basis with diffuse functions (quadruple zeta for CCSD(T)), on ωB97X-D3(BJ) structures, with a shared spin–orbit shift and, unless the value is vertical, zero-point energy. A member may never have been made. Each ion has the lowest form that any start reached. Other isomers weren't searched for, and may lie lower. Thresholds of attachment aren't checked against measurements."], "members": [{"member": "e⁻ + SiH2Me2 → SiHMe2⁻ + H (X = Me)", "ωB97M-V": 3.01, "PBE0-D3(BJ)": 2.95, "r²SCAN-D4": 3.0, "B2GP-PLYP-D3(BJ)": 3.06, "CCSD(T)": 3.0}, {"member": "e⁻ + SiH2Et2 → SiHEt2⁻ + H (X = Et)", "ωB97M-V": 2.89, "PBE0-D3(BJ)": 2.84, "r²SCAN-D4": 2.88, "B2GP-PLYP-D3(BJ)": 2.94, "CCSD(T)": 2.88}, {"member": "e⁻ + Si3H8 → SiH(SiH3)2⁻ + H (X = SiH3, silyl)", "ωB97M-V": 1.45, "PBE0-D3(BJ)": 1.39, "r²SCAN-D4": 1.41, "B2GP-PLYP-D3(BJ)": 1.53, "CCSD(T)": 1.5}, {"member": "e⁻ + SiH2F2 → SiHF2⁻ + H (X = F)", "ωB97M-V": 2.27, "PBE0-D3(BJ)": 2.25, "r²SCAN-D4": 2.36, "B2GP-PLYP-D3(BJ)": 2.4, "CCSD(T)": 2.41}, {"member": "e⁻ + SiH2Cl2 → SiHCl2⁻ + H (X = Cl)", "ωB97M-V": 1.48, "PBE0-D3(BJ)": 1.45, "r²SCAN-D4": 1.54, "B2GP-PLYP-D3(BJ)": 1.55, "CCSD(T)": 1.57}, {"member": "e⁻ + SiH2Br2 → SiHBr2⁻ + H (X = Br)", "ωB97M-V": 1.18, "PBE0-D3(BJ)": 1.15, "r²SCAN-D4": 1.23, "B2GP-PLYP-D3(BJ)": 1.23, "CCSD(T)": 1.24}, {"member": "e⁻ + SiH2I2 → SiHI2⁻ + H (X = I)", "ωB97M-V": 0.82, "PBE0-D3(BJ)": 0.81, "r²SCAN-D4": 0.88, "B2GP-PLYP-D3(BJ)": 0.88, "CCSD(T)": 0.89}, {"member": "e⁻ + SiH2(NH2)2 → SiH(NH2)2⁻ + H (X = NH2, amido)", "ωB97M-V": 3.12, "PBE0-D3(BJ)": 3.07, "r²SCAN-D4": 3.14, "B2GP-PLYP-D3(BJ)": 3.18, "CCSD(T)": 3.14}, {"member": "e⁻ + SiH2(NHtBu)2 → SiH(NHtBu)2⁻ + H (X = NHtBu, tert-butylamido)", "ωB97M-V": 2.92, "PBE0-D3(BJ)": 2.86, "r²SCAN-D4": 2.89, "B2GP-PLYP-D3(BJ)": 2.97}, {"member": "e⁻ + SiH2(NMe2)2 → SiH(NMe2)2⁻ + H (X = NMe2, dimethylamido)", "ωB97M-V": 2.83, "PBE0-D3(BJ)": 2.78, "r²SCAN-D4": 2.82, "B2GP-PLYP-D3(BJ)": 2.91, "CCSD(T)": 2.86}, {"member": "e⁻ + SiH2(NEt2)2 → SiH(NEt2)2⁻ + H (X = NEt2, diethylamido)", "ωB97M-V": 2.8, "PBE0-D3(BJ)": 2.75, "r²SCAN-D4": 2.78, "B2GP-PLYP-D3(BJ)": 2.87}, {"member": "e⁻ + SiH2(OH)2 → SiH(OH)2⁻ + H (X = OH, hydroxo)", "ωB97M-V": 2.84, "PBE0-D3(BJ)": 2.81, "r²SCAN-D4": 2.89, "B2GP-PLYP-D3(BJ)": 2.93, "CCSD(T)": 2.91}, {"member": "e⁻ + SiH2(OMe)2 → SiH(OMe)2⁻ + H (X = OMe, methoxo)", "ωB97M-V": 2.68, "PBE0-D3(BJ)": 2.64, "r²SCAN-D4": 2.71, "B2GP-PLYP-D3(BJ)": 2.79, "CCSD(T)": 2.76}, {"member": "e⁻ + SiH2(OEt)2 → SiH(OEt)2⁻ + H (X = OEt, ethoxo)", "ωB97M-V": 2.66, "PBE0-D3(BJ)": 2.62, "r²SCAN-D4": 2.68, "B2GP-PLYP-D3(BJ)": 2.76, "CCSD(T)": 2.72}], "agreement": {"margin": 0.05, "all methods": {"on_each_member's_sign": {"agree": 14, "disagree": 0}, "on_each_pair's_order": {"agree": 82, "disagree": 0, "too_close_to_tell": 9}}, "PBE0-D3(BJ) against ωB97M-V": {"on_each_member's_sign": {"agree": 14, "disagree": 0}, "on_each_pair's_order": {"agree": 83, "disagree": 0, "too_close_to_tell": 8}, "mean_difference": -0.0414, "mean_absolute_difference_as_percent_of_the_mean_size": 1.8, "mean_absolute_difference_in_changes_between_members_as_percent_of_their_mean_size": 2.1}, "r²SCAN-D4 against ωB97M-V": {"on_each_member's_sign": {"agree": 14, "disagree": 0}, "on_each_pair's_order": {"agree": 83, "disagree": 0, "too_close_to_tell": 8}, "mean_difference": 0.0186, "mean_absolute_difference_as_percent_of_the_mean_size": 1.5, "mean_absolute_difference_in_changes_between_members_as_percent_of_their_mean_size": 5.5}, "B2GP-PLYP-D3(BJ) against ωB97M-V": {"on_each_member's_sign": {"agree": 14, "disagree": 0}, "on_each_pair's_order": {"agree": 82, "disagree": 0, "too_close_to_tell": 9}, "mean_difference": 0.075, "mean_absolute_difference_as_percent_of_the_mean_size": 3.2, "mean_absolute_difference_in_changes_between_members_as_percent_of_their_mean_size": 3.4}, "CCSD(T) against ωB97M-V": {"on_each_member's_sign": {"agree": 12, "disagree": 0}, "on_each_pair's_order": {"agree": 61, "disagree": 0, "too_close_to_tell": 5}, "mean_difference": 0.0542, "mean_absolute_difference_as_percent_of_the_mean_size": 2.5, "mean_absolute_difference_in_changes_between_members_as_percent_of_their_mean_size": 5.4}}}]}